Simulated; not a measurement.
{"material": "amorphous Si₇₀La₂₅Zr₅ oxide", "nominal_atomic_percent": {"La": 8.7, "O": 65.22, "Si": 24.35, "Zr": 1.74}, "how_its_cells_were_made": "The learned potential PET-MAD-S 1.6 cooled 6 melts of about 99 atoms (starting temperature 4000 to 4500 K) at 87 to 99 K/ps, with its pressure corrected to DFT's, to 45% of their starting temperature, and then to 300 K in a few ps. VASP, in r²SCAN+rVV10 without spin, then relaxed each glass's atoms and volume at 0 K. Springs kept the hot anions from pairing. So fast a quench leaves more disorder than a real glass has, and the composition may really crystallise or unmix.", "cells": 6, "density": {"method": "The volume that VASP's r²SCAN+rVV10 gave after the learned potential's quench.", "known_error": "It was 4% from the measured density (root mean square) in 45 oxide glasses and dense films.", "g_per_cm3": 3.62}, "thermal_conductivity": {"method": "Calculated by the harmonic theory of Allen and Feldman, in r²SCAN+rVV10 without spin, by our plane-wave PAW DFT code. That relaxed each cell's atoms again at its volume, to 0.003 eV/Å, and found its force constants by perturbation theory, at 500 eV and Γ. They were interpolated to 4×4×4 wavevectors, with the long-ranged forces of the Born charges. A mode's diffusivity sums its couplings to the others by the heat flux, and we gave that sum's delta function a Gaussian's standard deviation of 1.3 to 1.4 meV, which is four spacings of the lower half of the modes. The modes have Bose–Einstein statistics, and the structure is frozen at every temperature. Anharmonicity, the long free paths of sound waves, any electrons' heat and a film's interfaces are left out.", "known_error": "It usually reads low, and it failed its check on films. For about 55 bulk oxide glasses at room temperature, it gave a median 0.8 of the measured value, and 0.65 to 1.1 for eight in ten. About a quarter of those were measured as diffusivities, which we multiplied by our own heat capacities. For 19 oxide and nitride films the median was 0.8 too, but that range was 0.5 to 1.6, and it predicted the changes between one laboratory's films no better than assuming none. In–Zn and In–Ga–Zn oxides read 0.45 to 0.75, and no oxide of Hf or Zr could be checked. Other temperatures are nearly unchecked, and the cold values can be much lower still, as Si₃N₄'s was at 100 K.", "numerical_tests": "In tests on three to fourteen oxide cells each, other k-points, a higher cutoff or HSE06 moved the value at 300 K by under 2%. Twice the atoms moved Al₂O₃'s by 2%, and SiO₂'s by −1 ± 8%. VASP's force constants, with our own sum, agreed within 3% in two cells.", "cautions": ["Some of these results are doubtful; see the notes after them."], "at_300_k_w_per_m_k": 0.681, "its_standard_error_over_the_cells": 0.01, "by_cell_at_300_k_w_per_m_k": {"1": 0.648, "2": 0.65, "3": 0.717, "4": 0.701, "5": 0.721, "6": 0.647}, "thermal_diffusivity_at_300_k_mm2_per_s": 0.358, "by_temperature_w_per_m_k": {"100 K": 0.369, "150 K": 0.49, "200 K": 0.574, "250 K": 0.635, "300 K": 0.681, "400 K": 0.744, "500 K": 0.784, "600 K": 0.81}, "notes_on_the_results": {"cautions": ["In cells 1 and 4, some interpolated modes away from Γ are imaginary, and are left out."]}}, "minimum_thermal_conductivity": {"method": "Cahill and Pohl's formula, for comparison, with the speeds of sound from Voigt's averages of VASP's r²SCAN+rVV10 elastic constants. For those a learned potential proposed how the ions follow a strain.", "known_error": "For about 75 oxides and nitrides, the value at 300 K was a median 1.0 times the measured one, and 0.7 to 1.6 for eight in ten. Such cells' Young's moduli average about a fifth under the measured ones, so the speeds are probably a tenth low.", "longitudinal_and_transverse_speeds_km_per_s": [4.95, 2.74], "at_300_k_w_per_m_k": 0.89, "at_high_temperature_w_per_m_k": 0.99}, "thermodynamics": {"method": "Our harmonic sums over the same r²SCAN+rVV10 modes of our DFT code, at constant volume.", "known_error": "They weren't checked against measurements. They leave out anharmonicity, expansion, the glass transition and the configurational entropy.", "heat_capacity_j_per_g_k": {"100 K": 0.216, "150 K": 0.32, "200 K": 0.403, "250 K": 0.47, "300 K": 0.525, "400 K": 0.607, "500 K": 0.661, "600 K": 0.697}, "vibrational_entropy_at_300_k_j_per_k_and_mole_of_atoms": 17.2, "zero_point_energy_mev_per_atom": 90.6}, "vibrations": {"method": "Our sums over the same harmonic r²SCAN+rVV10 modes and Allen–Feldman diffusivities of our DFT code, with the cells pooled. A participation ratio is 1 where all atoms share a mode's energy equally.", "known_error": "They weren't checked against measurements. In four cells of various glasses, VASP's wavenumbers agreed within about 5 cm⁻¹ (root mean square). So small a cell describes the lowest band poorly, and overstates a localised mode's participation ratio.", "columns": ["per cent of the modes", "their mean diffusivity in mm²/s", "per cent of the conductivity at 300 K", "their mean participation ratio at Γ", "per cent of the infrared intensity at Γ, by the Born charges of every cell"], "by_wavenumber_per_cm": {"0 to 100": [8.9, 0.64, 24.1, 0.23, 0.9], "100 to 200": [15.2, 0.455, 28.4, 0.39, 3.5], "200 to 300": [12.9, 0.325, 16.0, 0.41, 4.9], "300 to 400": [12.4, 0.288, 12.2, 0.4, 6.9], "400 to 500": [12.0, 0.295, 10.4, 0.42, 11.3], "500 to 600": [6.7, 0.203, 3.5, 0.32, 4.3], "600 to 700": [4.1, 0.145, 1.2, 0.26, 3.2], "700 to 800": [5.1, 0.148, 1.2, 0.22, 4.1], "800 to 900": [3.5, 0.069, 0.3, 0.12, 7.4], "900 to 1000": [7.6, 0.144, 1.0, 0.15, 24.9], "1000 to 1100": [7.4, 0.218, 1.2, 0.19, 19.3], "1100 to 1200": [3.7, 0.212, 0.4, 0.1, 8.2], "1200 to 1300": [0.5, 0.179, 0.0, 0.04, 1.2]}}, "dielectric_response": {"method": "Perturbation theory in r²SCAN+rVV10 by our DFT code, on a shifted 2×2×2 mesh, with the ions' part from the harmonic modes at Γ. One soft mode can dominate that part in a cell, so these are medians over every cell.", "known_error": "These weren't themselves checked against measurements. In 356 oxide cells both constants were a median 2% above those of a method in VASP, whose static constant erred by about 25% against measured oxides. That one was 1.6 to 1.8 times too high for five of nine films with much La or Zr, and only 0.4 to 0.6 of the four highest measured constants, those of Nb₂O₅, SrTa₂O₆, LaLuO₃ and a bismuth borate.", "electronic_dielectric_constant": 2.81, "static_dielectric_constant": 9.17, "mean_born_charges_e": {"La": 3.93, "O": -1.87, "Si": 3.29, "Zr": 4.6}}, "run_times": ["r²SCAN+rVV10 relaxation, perturbation theory with a field and Allen–Feldman sums in our DFT code, 6 runs (98 to 103 atoms): 472 to 579 s each on 16 vCPUs (AMD EPYC)."]}